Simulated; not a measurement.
{"formula": "Hf4CoN2", "space_group": "Cmcm", "property": "magnetic ground state among collinear orders", "method": {"name": "r²SCAN", "program": "dft", "known_error": "On metals of V to Ni other than oxides and halides in our tests, it told rightly whether a magnet has a net moment or is an antiferromagnet in 82 of 96, made strong magnets' net moments 14% too large on average, and gave moments to 13 of 22 that have no magnetic order. Its competing phases and elements may have used any of our builds. Put on one zero, their energies agreed within 0.13 meV per atom in nine of ten, but about one magnetic run in fifty ended in another state."}, "notes": ["The moments are spins alone, and a site's is that within a sphere whose radius is about 0.4 of its atom's shortest bond.", "The values with spin–orbit coupling rest on a further run, with no atom moved and the spins started along c. All the others leave it out.", "Plain r²SCAN's moments in the antiferromagnetic metals that we tested were about right where the measured ones are large, but 1 to 2 μB too high where those are about 2 μB or less. Plain r²SCAN also gives moments, small or large, to many metals that have no magnetic order."], "caution": "Some of these results are doubtful; see the notes after them.", "values": {"magnetic_order": "antiferromagnetic", "kind_of_order_is_decided_in_this_method": false, "net_moment_μB_per_formula_unit": 0.0, "site_moments_μB": {"Co": [0.79, -0.79]}, "with_spin_orbit": {"sizes_of_spin_moments_μB": {"Co": 0.79}}, "without_it_on_the_same_k_points": {"sizes_of_spin_moments_μB": {"Co": 0.8}}, "list_of_orders": [{"order": "the ground state's order (spins opposed in all of the Co–Co pairs at 5.67 Å and none at 6.23 Å)", "energy_meV_per_magnetic_atom": -2.0}, {"order": "parallel spins", "energy_meV_per_magnetic_atom": 0}, {"order": "spins opposed in none of the Co–Co pairs at 5.67 Å and half at 6.23 Å", "energy_meV_per_magnetic_atom": 0.4}, {"order": "spins opposed in none of the Co–Co pairs at 5.67 Å and all at 6.23 Å", "energy_meV_per_magnetic_atom": 1.4}]}, "structure": {"cell": {"a": 3.227, "b": 10.876, "c": 11.48}, "sites": [["Hf", "4a", 0, 0, 0], ["Hf", "4c", 0, 0.4325, 0.25], ["Hf", "8f", 0, 0.2693, 0.6128], ["Co", "4c", 0, 0.1117, 0.25], ["N", "8f", 0, 0.3658, 0.0586]], "relaxed_in": "r²SCAN", "starting_structure": "a calculated one from the Alexandria database"}, "ground_state": {"method": "r²SCAN", "program": "dft", "energy_above_hull_meV_per_atom": 0}, "notes_on_the_results": {"notes": ["By their coarse meshes of k-points, the list's energies can be several meV off.", "The magnetic order is undecided, since the lowest states are too close to rank with confidence. One of them has a net moment of 0.6 μB per formula unit, and the values are for another. Spins are parallel out to 3.23 Å, and opposed in all of the Co–Co pairs at 5.67 Å and in none at 6.23 Å. The spins form (010) layers 2.4 to 3.0 Å apart, two up and two down.", "This is the lowest state found from 12 collinear starts. The list's distances and energies, per Co, are from rougher runs with fewer k-points, on the structure relaxed from parallel spins. With the full k-points, and relaxed only where that promised a gain, this state lies 0.9 meV per Co below parallel spins. Relaxing this order promised next to no gain, so its structure is the one to which the parallel start relaxed. The list leaves out further states, from +2.3 up."]}}